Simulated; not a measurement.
{"formula": "CoPd12Cu3", "space_group": "P4/mmm", "property": "electric field gradients and quadrupole couplings", "method": {"name": "r²SCAN", "program": "dft", "known_error": "In our tests on 74 crystals, none a known magnet or with a U, 83 quadrupole couplings lay typically 10% from the measured ones, but small ones can be far off, and in four salts with nearly degenerate d orbitals Fe's Mössbauer splittings were mostly 1.6 to 3 times too large."}, "notes": ["The gradients are those of the magnetic state, whose order, uneven filling of the orbitals or slight distortion can give a site a gradient or an asymmetry that the structure's symmetry forbids. An NQR line leaves out the hyperfine field of that order, which would split it.", "The remaining notes are on the crystal's structure and ground state.", "r²SCAN puts the magnetic metals Cr, Fe and Co too low in energy beside many of their compounds, so one that has been made can seem unstable, most of all where that element is among its competing phases.", "r²SCAN can give a metal moments that are too large, or that the real one lacks, and can choose the wrong order."], "caution": "Some of these results are doubtful; see the notes after them.", "structure": {"cell": {"a": 3.838, "c": 15.389}, "sites": [["Co", "1a", 0, 0, 0], ["Pd", "1c", 0.5, 0.5, 0], ["Pd", "1d", 0.5, 0.5, 0.5], ["Pd", "2h", 0.5, 0.5, 0.2504], ["Pd", "4i", 0, 0.5, 0.1249], ["Pd", "4i", 0, 0.5, 0.3754], ["Cu", "1b", 0, 0, 0.5], ["Cu", "2g", 0, 0, 0.2509]], "relaxed_in": "r²SCAN", "starting_structure": "a calculated one from the Alexandria database"}, "values": {"sites": null}, "ground_state": {"method": "r²SCAN", "program": "dft", "energy_above_hull_meV_per_atom": 14, "magnetic_order": "ferromagnetic", "kind_of_order_is_decided_in_this_method": false}, "notes_on_the_results": {"notes": ["The gradients are for atoms at rest. Vzz is the tensor's principal value of largest size, in 10²¹ V/m², and η its asymmetry. C_Q is the size of eQVzz/h, for ⁶³Cu, which has spin 3/2 and Q = −220 mb (Stone, IAEA, INDC(NDS)-0833, 2021). A site's number counts its element's sites in the structure's order. None is given as a value, since a gradient at Cu didn't settle.", "The gradient at Cu1 didn't settle, since its Vzz of about +0.07 changes by 0.08 on a coarser mesh of k-points.", "At Cu2, Vzz = +0.21 along c and η = 0, so ⁶³Cu has C_Q = 1.09 MHz and its NQR line at 0.547 MHz. A coarser mesh of k-points changes it by 24%.", "By Löwdin's projections, Cu2's d orbitals hold 9.77 electrons, and dxy + dx²−y² − (dxz + dyz)/2 − dz² is 0.00, with z along the axis of Vzz. These counts move charge from anions to cations, so they compare only between sites with like neighbours, and to about 0.03 electron. A positive imbalance makes Vzz more positive, but uneven p orbitals, which aren't counted, often outweigh it.", "Vzz at other sites: Co +1.99, Pd1 −1.84, Pd2 +1.85, Pd3 +1.20, Pd4 −1.12, Pd5 +1.20.", "At another element's site that isn't called unsure, a coarser mesh of k-points may change the gradient by up to a quarter, or by 0.04 × 10²¹ V/m² where it is small.", "The remaining notes are on the crystal's structure and ground state.", "The magnetic order is undecided, since the lowest states are too close to rank with confidence."]}, "run_times": {"this_property": ["r²SCAN single point with electric field gradients, 2 runs (16 atoms, spin-polarised): 2.5 min (392 k-points) and 5.4 min (864 k-points) on 16 vCPUs (Intel Xeon).", "r²SCAN single point (16 atoms, 1,152 k-points, spin-polarised): 4.9 min on 16 vCPUs (Intel Xeon).", "Together these used 3.4 vCPU-hours."]}}